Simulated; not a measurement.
{"material": "amorphous Fe₅₇B₂₀Hf₁₃Zr₁₀", "nominal_atomic_percent": {"B": 20.0, "Fe": 57.0, "Hf": 13.0, "Zr": 10.0}, "how_its_cells_were_made": "The learned potential PET-OMat-S 1.0 cooled 4 melts of about 100 atoms (starting temperature 3600 to 4400 K) at 98 to 120 K/ps, with its pressure corrected to DFT's, to 45% of their starting temperature, and then to 300 K in a few ps. VASP, in r²SCAN at one k-point, with collinear spin from a ferromagnetic start, then relaxed each glass's atoms and volume at 0 K. So fast a quench leaves more disorder than a real glass has, and the composition may really crystallise or unmix.", "cell": "Number 3 of 4. One cell's values scatter about the glass's.", "atoms_in_the_cell": {"B": 20, "Fe": 57, "Hf": 13, "Zr": 10}, "structure": {"method": "A learned potential's quench, relaxed in r²SCAN by VASP.", "cubic_cell_side_angstrom": 10.88, "positions_angstrom": {"B": [[7.44, 3.67, 4.32], [0.8, 2.95, 9.6], [10.56, 1.95, 10.52], [1.22, 5.67, 2.17], [1.98, 10.39, 9.31], [3.19, 6.08, 8.73], [7.77, 3.02, 9.77], [6.7, 5.25, 7.42], [3.32, 9.27, 9.6], [4.88, 9.78, 4.74], [8.54, 4.95, 4.08], [1.33, 1.19, 6.85], [8.79, 0.43, 3.36], [10.44, 7.3, 4.29], [8.54, 4.93, 2.21], [6.27, 10.11, 1.73], [8.19, 6.08, 7.25], [6.15, 9.27, 8.14], [6.89, 0.02, 0.31], [9.46, 10.63, 8.11]], "Fe": [[10.21, 1.03, 1.45], [9.99, 7.38, 10.32], [10.69, 10.54, 3.32], [10.16, 5.64, 1.09], [9.35, 6.3, 5.54], [2.52, 8.25, 6.47], [0.47, 7.26, 6.4], [7.81, 9.86, 9.45], [0.02, 4.98, 9.78], [9.19, 3.45, 0.52], [6.55, 8.19, 2.83], [0.11, 9.04, 5.08], [7.67, 10.02, 6.96], [2.42, 1.75, 8.54], [9.6, 3.2, 8.94], [10.46, 5.44, 3.36], [4.52, 7.72, 4.23], [3.89, 0.43, 9.9], [2.33, 4.4, 9.8], [10.82, 1.24, 8.48], [10.23, 5.63, 7.74], [5.88, 8.61, 6.14], [6.23, 3.57, 8.58], [8.14, 5.12, 9.18], [4.91, 1.65, 7.96], [2.98, 7.38, 2.19], [0.22, 4.55, 5.5], [1.17, 2.3, 5.04], [8.57, 1.16, 10.43], [6.97, 6.32, 5.41], [4.2, 2.87, 10.16], [8.58, 6.88, 3.11], [0.74, 3.64, 0.98], [5.2, 6.62, 1.62], [1.71, 1.4, 10.78], [4.37, 5.29, 3.9], [2.76, 4.17, 5.6], [7.64, 1.6, 4.82], [4.45, 7.95, 8.46], [1.53, 4.0, 3.4], [0.91, 3.31, 7.44], [6.19, 1.59, 10.08], [6.62, 5.25, 3.15], [3.69, 3.0, 3.75], [3.21, 1.86, 6.19], [4.48, 9.47, 2.64], [3.5, 7.27, 10.67], [3.64, 3.89, 7.89], [6.75, 7.3, 8.17], [1.8, 5.58, 7.31], [4.22, 0.8, 4.23], [5.87, 0.42, 5.94], [6.55, 10.74, 3.62], [1.43, 6.39, 0.34], [6.01, 2.56, 3.33], [0.83, 10.05, 7.42], [7.55, 1.28, 1.86]], "Hf": [[1.97, 6.52, 4.45], [10.59, 10.17, 10.2], [8.47, 9.03, 4.59], [0.19, 8.07, 2.19], [5.55, 3.36, 5.86], [7.69, 1.43, 7.85], [1.46, 7.82, 8.97], [7.69, 6.68, 0.55], [8.52, 9.59, 1.49], [9.59, 2.85, 3.26], [4.76, 1.07, 1.47], [5.24, 5.6, 9.71], [2.34, 9.81, 4.33]], "Zr": [[10.0, 0.67, 5.77], [1.75, 1.47, 2.57], [3.4, 4.54, 1.42], [9.36, 8.24, 7.74], [4.47, 6.19, 6.57], [8.62, 3.85, 6.38], [2.39, 9.71, 0.87], [5.52, 8.97, 10.66], [6.59, 3.74, 0.92], [3.73, 10.26, 7.32]]}}, "density": {"method": "The volume that VASP's r²SCAN gave after the learned potential's quench.", "known_error": "Against 31 measured amorphous metals it was 3% high on average, and its root-mean-square error in a change was 9%.", "g_per_cm3": 8.55}}